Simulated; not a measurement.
{"series": "recombinative desorption, as the reaction changes (crystal: Si; face: (001)-2×1; cover of the other sites: H; site: neighbouring atoms of two dimers in one row; a guest atom: with one Sb atom in the nearest like top site that isn't bonded to the site)", "what_changes": "the reaction", "about": "These values are gathered from the members' own records, and the series may have further members that aren't given here. A pair of members is compared in the methods that have both. The methods disagree on it if two put it in opposite orders, each by more than any stated margin, and it's otherwise too close to tell if one is within that margin. Signs are counted likewise. A percentage is null where the mean size is within the margin. Agreement between methods doesn't show that they're right.", "quantities": [{"quantity": "the barrier from the lowest earlier minimum on the surface to the saddle, in eV", "methods_and_checks": ["Plane-wave PAW DFT on slabs in the DFT code, with no zero-point terms. A learned potential proposed the structures, r²SCAN+rVV10 converged them, and any other method is a single point on those. This sort of step missed our check against measurements. Against 6 measured barriers to the desorption of H₂ from Si, Ge and diamond, and of HCl and HBr from Ge, with zero-point terms added and the lowest of our mechanisms for each, r²SCAN+rVV10 was off by 0.33 eV on average (15% of their mean size), and too high in 4. On the same structures the error was 0.34 eV (15%) in HSE06-D3(BJ), 0.43 eV (19%) in rev-vdW-DF2, 0.49 eV (21%) in RPBE. Of 8 differences over 0.3 eV between those cases, r²SCAN+rVV10 had the right sign in 8, and was off by 0.63 eV (39%) on average. Most of the references rest on desorption peaks with an assumed prefactor, and are uncertain by about 15%. The largest misses, on diamond, are each for one mechanism. RPBE has no dispersion term, so can put a state that dispersion binds, as it does a large adsorbed molecule, far too high. The methods' agreement is therefore also counted without it."], "members": [{"member": "Cl* + H* → HCl(g), at neighbouring atoms of two dimers in one row (Si–Cl and Si–H)", "r²SCAN+rVV10": 2.99, "HSE06-D3(BJ)": 2.97, "rev-vdW-DF2": 2.76, "RPBE": 2.69}, {"member": "H* + H* → H₂(g), at neighbouring atoms of two dimers in one row (Si–H and Si–H)", "r²SCAN+rVV10": 2.34, "HSE06-D3(BJ)": 2.31, "rev-vdW-DF2": 2.09, "RPBE": 2.13, "ωB97M-V": 2.84}], "agreement": {"margin": 0.03, "all methods but RPBE": {"on_each_member's_sign": {"agree": 2, "disagree": 0}, "on_each_pair's_order": {"agree": 1, "disagree": 0}}, "all methods": {"on_each_member's_sign": {"agree": 2, "disagree": 0}, "on_each_pair's_order": {"agree": 1, "disagree": 0}}, "HSE06-D3(BJ) against r²SCAN+rVV10": {"on_each_member's_sign": {"agree": 2, "disagree": 0}, "on_each_pair's_order": {"agree": 1, "disagree": 0}, "mean_difference": -0.025, "mean_absolute_difference_as_percent_of_the_mean_size": 0.9, "mean_absolute_difference_in_changes_between_members_as_percent_of_their_mean_size": 1.5}, "rev-vdW-DF2 against r²SCAN+rVV10": {"on_each_member's_sign": {"agree": 2, "disagree": 0}, "on_each_pair's_order": {"agree": 1, "disagree": 0}, "mean_difference": -0.24, "mean_absolute_difference_as_percent_of_the_mean_size": 9.0, "mean_absolute_difference_in_changes_between_members_as_percent_of_their_mean_size": 3.1}, "RPBE against r²SCAN+rVV10": {"on_each_member's_sign": {"agree": 2, "disagree": 0}, "on_each_pair's_order": {"agree": 1, "disagree": 0}, "mean_difference": -0.255, "mean_absolute_difference_as_percent_of_the_mean_size": 9.6, "mean_absolute_difference_in_changes_between_members_as_percent_of_their_mean_size": 13.8}}}, {"quantity": "the largest rise on the whole way from the reactants to the products, any desorption included, in eV", "methods_and_checks": ["Plane-wave PAW DFT on slabs in the DFT code, with no zero-point terms. A learned potential proposed the structures, r²SCAN+rVV10 converged them, and any other method is a single point on those. This sort of step missed our check against measurements. Against 6 measured barriers to the desorption of H₂ from Si, Ge and diamond, and of HCl and HBr from Ge, with zero-point terms added and the lowest of our mechanisms for each, r²SCAN+rVV10 was off by 0.33 eV on average (15% of their mean size), and too high in 4. On the same structures the error was 0.34 eV (15%) in HSE06-D3(BJ), 0.43 eV (19%) in rev-vdW-DF2, 0.49 eV (21%) in RPBE. Of 8 differences over 0.3 eV between those cases, r²SCAN+rVV10 had the right sign in 8, and was off by 0.63 eV (39%) on average. Most of the references rest on desorption peaks with an assumed prefactor, and are uncertain by about 15%. The largest misses, on diamond, are each for one mechanism. RPBE has no dispersion term, so can put a state that dispersion binds, as it does a large adsorbed molecule, far too high. The methods' agreement is therefore also counted without it."], "members": [{"member": "Cl* + H* → HCl(g), at neighbouring atoms of two dimers in one row (Si–Cl and Si–H)", "r²SCAN+rVV10": 3.17, "HSE06-D3(BJ)": 3.16, "rev-vdW-DF2": 3.1, "RPBE": 2.88}, {"member": "H* + H* → H₂(g), at neighbouring atoms of two dimers in one row (Si–H and Si–H)", "r²SCAN+rVV10": 2.34, "HSE06-D3(BJ)": 2.33, "rev-vdW-DF2": 2.24, "RPBE": 2.13, "ωB97M-V": 2.84}], "agreement": {"margin": 0.03, "all methods but RPBE": {"on_each_member's_sign": {"agree": 2, "disagree": 0}, "on_each_pair's_order": {"agree": 1, "disagree": 0}}, "all methods": {"on_each_member's_sign": {"agree": 2, "disagree": 0}, "on_each_pair's_order": {"agree": 1, "disagree": 0}}, "HSE06-D3(BJ) against r²SCAN+rVV10": {"on_each_member's_sign": {"agree": 2, "disagree": 0}, "on_each_pair's_order": {"agree": 1, "disagree": 0}, "mean_difference": -0.01, "mean_absolute_difference_as_percent_of_the_mean_size": 0.4, "mean_absolute_difference_in_changes_between_members_as_percent_of_their_mean_size": 0.0}, "rev-vdW-DF2 against r²SCAN+rVV10": {"on_each_member's_sign": {"agree": 2, "disagree": 0}, "on_each_pair's_order": {"agree": 1, "disagree": 0}, "mean_difference": -0.085, "mean_absolute_difference_as_percent_of_the_mean_size": 3.1, "mean_absolute_difference_in_changes_between_members_as_percent_of_their_mean_size": 3.6}, "RPBE against r²SCAN+rVV10": {"on_each_member's_sign": {"agree": 2, "disagree": 0}, "on_each_pair's_order": {"agree": 1, "disagree": 0}, "mean_difference": -0.25, "mean_absolute_difference_as_percent_of_the_mean_size": 9.1, "mean_absolute_difference_in_changes_between_members_as_percent_of_their_mean_size": 9.6}}}, {"quantity": "the reaction energy, in eV", "methods_and_checks": ["Plane-wave PAW DFT on slabs in the DFT code, with no zero-point terms. A learned potential proposed the structures, r²SCAN+rVV10 converged them, and any other method is a single point on those. This sort of step missed our check against measurements. Against 6 measured barriers to the desorption of H₂ from Si, Ge and diamond, and of HCl and HBr from Ge, with zero-point terms added and the lowest of our mechanisms for each, r²SCAN+rVV10 was off by 0.33 eV on average (15% of their mean size), and too high in 4. On the same structures the error was 0.34 eV (15%) in HSE06-D3(BJ), 0.43 eV (19%) in rev-vdW-DF2, 0.49 eV (21%) in RPBE. Of 8 differences over 0.3 eV between those cases, r²SCAN+rVV10 had the right sign in 8, and was off by 0.63 eV (39%) on average. Most of the references rest on desorption peaks with an assumed prefactor, and are uncertain by about 15%. The largest misses, on diamond, are each for one mechanism. RPBE has no dispersion term, so can put a state that dispersion binds, as it does a large adsorbed molecule, far too high. The methods' agreement is therefore also counted without it."], "members": [{"member": "Cl* + H* → HCl(g), at neighbouring atoms of two dimers in one row (Si–Cl and Si–H)", "r²SCAN+rVV10": 3.17, "HSE06-D3(BJ)": 3.16, "rev-vdW-DF2": 3.1, "RPBE": 2.75}, {"member": "H* + H* → H₂(g), at neighbouring atoms of two dimers in one row (Si–H and Si–H)", "r²SCAN+rVV10": 2.31, "HSE06-D3(BJ)": 2.33, "rev-vdW-DF2": 2.24, "RPBE": 2.09, "ωB97M-V": 2.72}], "agreement": {"margin": 0.03, "all methods but RPBE": {"on_each_member's_sign": {"agree": 2, "disagree": 0}, "on_each_pair's_order": {"agree": 1, "disagree": 0}}, "all methods": {"on_each_member's_sign": {"agree": 2, "disagree": 0}, "on_each_pair's_order": {"agree": 1, "disagree": 0}}, "HSE06-D3(BJ) against r²SCAN+rVV10": {"on_each_member's_sign": {"agree": 2, "disagree": 0}, "on_each_pair's_order": {"agree": 1, "disagree": 0}, "mean_difference": 0.005, "mean_absolute_difference_as_percent_of_the_mean_size": 0.5, "mean_absolute_difference_in_changes_between_members_as_percent_of_their_mean_size": 3.5}, "rev-vdW-DF2 against r²SCAN+rVV10": {"on_each_member's_sign": {"agree": 2, "disagree": 0}, "on_each_pair's_order": {"agree": 1, "disagree": 0}, "mean_difference": -0.07, "mean_absolute_difference_as_percent_of_the_mean_size": 2.6, "mean_absolute_difference_in_changes_between_members_as_percent_of_their_mean_size": 0.0}, "RPBE against r²SCAN+rVV10": {"on_each_member's_sign": {"agree": 2, "disagree": 0}, "on_each_pair's_order": {"agree": 1, "disagree": 0}, "mean_difference": -0.32, "mean_absolute_difference_as_percent_of_the_mean_size": 11.7, "mean_absolute_difference_in_changes_between_members_as_percent_of_their_mean_size": 23.3}}}]}